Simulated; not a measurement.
{"formula": "K4V2O7", "space_group": "C2/m", "property": "dielectric response", "method": {"name": "r²SCAN perturbation theory, at 0 K", "program": "dft"}, "notes": ["The indices and the reflectance, at normal incidence, hold well below the gap and above the vibrations, and the polarisability is by Clausius and Mossotti's relation. A single permittivity is a mean over directions, and the single index and the reflectance follow from the mean electronic permittivity. The principal indices are listed lowest first, and the birefringence is their spread.", "Tensors have x along a and y in the plane of a and b, and a Born tensor is that of the atom at its site's listed position, with a row for each direction of the field. An element's sites are numbered in the structure's order.", "The listed frequencies are harmonic, at Γ and transverse, with each degenerate set given once, and a negative one is imaginary. Stability away from Γ wasn't calculated.", "The remaining notes are on the crystal's structure and ground state.", "In a chromate or an alkali metal's vanadate, the gap in r²SCAN can be too wide, as four were by 15 to 23% in our tests."], "caution": "Some of these results are doubtful; see the notes after them.", "values": {"static_permittivity": null, "electronic_permittivity": 2.78, "ionic_permittivity": null, "refractive_index": 1.67, "principal_refractive_indices": [1.656, 1.661, 1.685], "birefringence": 0.029, "reflectance_below_the_gap": 0.063, "electronic_polarisability_Å3_per_formula_unit": 20.1, "static_permittivity_tensor": null, "electronic_permittivity_tensor": [[2.83, 0, 0.03], [0, 2.76, 0], [0.03, 0, 2.76]], "born_charges_e": [{"site": "K1", "mean": 1.23, "tensor": [[1.41, 0, -0.15], [0, 1.35, 0], [-0.11, 0, 0.94]]}, {"site": "K2", "mean": 1.35, "tensor": [[1.32, 0, 0.05], [0, 1.42, 0], [-0.26, 0, 1.3]]}, {"site": "K3", "mean": 1.18, "tensor": [[1.13, 0, -0.08], [0, 1.15, 0], [0.01, 0, 1.26]]}, {"site": "V", "mean": 3.34, "tensor": [[3.54, 0, 0.23], [0, 3.14, 0], [0.33, 0, 3.35]]}, {"site": "O1", "mean": -2.04, "tensor": [[-2.27, 0, -2.0], [0, -0.64, 0], [-2.06, 0, -3.2]]}, {"site": "O2", "mean": -1.59, "tensor": [[-2.93, 0, 0.61], [0, -0.79, 0], [0.45, 0, -1.03]]}, {"site": "O3", "mean": -1.6, "tensor": [[-0.98, -0.33, 0.15], [-0.4, -2.28, 0.86], [0.21, 0.9, -1.55]]}], "infrared_active_frequencies_cm-1": [-38, 20, 25, 53, 96, 96, 112, 118, 141, 177, 187, 204, 312, 326, 356, 361, 372, 792, 866, 866, 916], "permittivity_that_each_adds": null, "other_optical_frequencies_cm-1": [2, 97, 100, 121, 124, 148, 214, 243, 250, 362, 362, 477, 878, 890, 916], "highest_polar_longitudinal_frequency_cm-1": 954}, "structure": {"cell": {"a": 10.324, "b": 6.2, "c": 7.211, "beta": 102.11}, "sites": [["K", "2a", 0, 0, 0], ["K", "2c", 0, 0, 0.5], ["K", "4i", 0.3236, 0, 0.3011], ["V", "4i", 0.3624, 0, 0.7975], ["O", "2b", 0, 0.5, 0], ["O", "4i", 0.2139, 0, 0.8587], ["O", "8j", 0.1198, 0.2781, 0.3289]], "relaxed_in": "r²SCAN", "starting_structure": "a calculated one from the Materials Project"}, "ground_state": {"method": "r²SCAN", "program": "dft", "energy_above_hull_meV_per_atom": 0, "magnetic_order": "none"}, "notes_on_the_results": {"notes": ["The static permittivity is too unsure to count as a result. A vibration at Γ is imaginary, at 38i cm⁻¹, so in r²SCAN the crystal would distort, unless zero-point motion or heat holds it. The ions' response holds only at a minimum. Moving the atoms along the vibration at 38i cm⁻¹ would lower the space group to C2. From the electrons and the real vibrations alone, the static permittivity would be 10.8 along b, and from 6.13 to 19.4 in the plane of a and c, with a mean of 12.1. That leaves out a polar vibration that came out imaginary or at zero, so a real crystal's value may be far higher for a field along that vibration's dipole.", "The lowest optical vibration's kinetic energy is 92% O, and the highest one's 86% O and 14% V.", "By site, the lowest vibration's kinetic energy is 51% O3, 27% O1 and 13% O2.", "The structure's symmetry forbids piezoelectricity."], "on_the_method": {"known_error": "In our tests against measurements, in r²SCAN, electronic permittivities under 5, in transition metals' compounds, were typically 10% off (4 crystals)."}}, "run_times": {"this_property": ["r²SCAN DFPT Γ-point phonons, permittivity and Born charges with their ground state (13 atoms, 48 k-points, further k-points of its own for the field's response): 21 s on 16 vCPUs (AMD EPYC)."]}}